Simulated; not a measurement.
{"molecule": "HNiPr2", "what": "The cross section and rate for the ionisation of diisopropylamine by electrons, with its polarisability, in the gas", "formula": "C6H15N", "smiles": "CC(C)NC(C)C", "about": "Each species is calculated as one molecule in vacuum, in its lowest form found. Molecules are chosen to fill series, and some have never been made.", "series": ["The ions of alkylamines, in the gas"], "method": {"structure": "The lowest form found of the neutral, a singlet, from starts that the learned potential OrbMol-v2 proposed. It was relaxed in ωB97X-D3(BJ), in PySCF.", "cross_section": "The binary-encounter-Bethe (BEB) model of Kim and Rudd (Phys. Rev. A 50, 3954), a formula with no fitted constant, on the binding and kinetic energies of Hartree–Fock orbitals from PySCF 2.15.1. Those are in def2-TZVP. The level with the largest share (99%) of the orbital that ωB97X-D3(BJ)'s ion lacks is moved to ωB97M-V's vertical ionisation energy, as is any that lies above that, and the others keep Hartree–Fock's energies, which are often too deep. The rates depend strongly on those levels, so they're rougher than the peak. It's the total over all the ions that a collision gives, but leaves out excitation followed by autoionisation. Orbitals of like energies are listed together.", "on_G₀W₀'s_levels": "The same sum, on ωB97X-D3(BJ)'s orbitals in that basis, with their binding energies from PySCF's G₀W₀ (density-fitted, by analytic continuation), and with no level moved. Each estimates a band of the photoelectron spectrum, without spin–orbit coupling, though beyond about 20 eV a real band often breaks up into satellites. Levels that DFT puts deeper than 40 eV only keep DFT's energies, and are marked so. A level's make-up is Löwdin's, in the free atoms' orbitals.", "dipole_and_polarisability": "ωB97M-V without its VV10 term, in PySCF, with all electrons in x2c-TZVPPall and diffuse functions. The polarisability is the electronic part alone, from the dipole in small static fields."}, "checks_against_measurements": ["On 13 measured peak cross sections of main-group molecules (etchants, CO2 and halides of Si, Ga, Ge and Sn), BEB on Hartree–Fock's levels is off by a mean of 1.54 Å² (20.6%), and it misses the limits that were set beforehand (20% in values, 50% in their differences, and 85% of those with the right sign). Its mean signed error is -9.8%, and its largest is 3.71 Å². Its differences between related molecules are 38% off, and 10 of the 11 that are clearly not zero have the right sign. On those 13, BEB on G₀W₀'s levels is off by 22.7%, and misses the limits too. On 7 more (alcohols, oxides of nitrogen and C2H2), which are too few to judge, the two are off by 12.5% and 20.6%, or 16.1% and 19.5% with a rough value for SiMe4.", "The rates, and the cross sections away from the peak, aren't checked.", "On 240 measured photoelectron bands up to 20 eV, of 50 small closed-shell molecules with no metal (matched in order), G₀W₀ is off by a mean of 0.24 eV (1.6%) and at most 1.0 eV, which passes the limit of 3% that was set beforehand. On 58 measured first bands of closed shells, many with heavy atoms, G₀W₀ is off by a mean of 0.15 eV (1.3%) and at most 0.5 eV, which passes the limit of 3% that was set beforehand. Radicals' aren't checked.", "On 16 measured polarisabilities (of hydrides, halides, three metallocenes and OsO4), ωB97M-V is off by a mean of 0.31 Å³ (3.6%), which passes the limit of 6% that was set beforehand, as do its trends. Its mean signed error is -2.2%, and its largest is 0.93 Å³. Its differences between related molecules are 11% off, and 23 of the 23 that are clearly not zero have the right sign."], "vertical_ionisation_energy_eV": {"ωB97M-V": 8.43, "PBE0-D3(BJ)": 8.23, "r²SCAN-D4": 8.15, "B2GP-PLYP-D3(BJ)": 8.41, "CCSD(T)": 8.51}, "Hartree–Fock_orbitals_[binding_eV,kinetic_eV,electrons]": [[9.8, 44.4, 2, "moved to the ionisation energy"], [12.5, 36.0, 4], [12.9, 33.1, 2], [13.4, 31.7, 4], [14.1, 30.4, 2], [14.5, 27.3, 4], [15.0, 28.2, 4], [16.2, 28.5, 2], [16.7, 26.8, 2], [17.0, 30.5, 2], [18.0, 28.0, 2], [20.8, 34.7, 2], [21.8, 36.2, 2], [25.2, 34.8, 4], [26.8, 39.5, 2], [28.7, 36.1, 2], [32.8, 44.5, 2], [305.4, 435.9, 12], [422.6, 601.9, 2]], "BEB_cross_section_Å²": {"10 eV": 0.255, "12 eV": 0.575, "15 eV": 1.81, "20 eV": 5.74, "30 eV": 11.8, "50 eV": 17.1, "70 eV": 18.4, "100 eV": 18.0, "200 eV": 14.3, "500 eV": 8.4, "1000 eV": 5.09}, "its_peak": {"eV": 76, "Å²": 18.4}, "BEB_rate_coefficient_for_Maxwellian_electrons_m³_per_s": {"kT = 2 eV": {"value": 3.9e-16, "with_the_methods'_highest_and_lowest_ionisation_energies": [3.8e-16, 4.5e-16]}, "kT = 3 eV": {"value": 3.1e-15, "with_the_methods'_highest_and_lowest_ionisation_energies": [3e-15, 3.3e-15]}, "kT = 5 eV": {"value": 2.1e-14, "with_the_methods'_highest_and_lowest_ionisation_energies": [2.1e-14, 2.2e-14]}, "kT = 10 eV": {"value": 1.2e-13, "with_the_methods'_highest_and_lowest_ionisation_energies": [1.2e-13, 1.2e-13]}}, "on_G₀W₀'s_levels": {"G₀W₀_levels_[binding_eV,kinetic_eV,electrons,make-up]": [[8.7, 45.6, 2, "70% N 2p"], [11.7, 34.6, 2, "57% C 2p, 35% H 1s"], [11.8, 38.3, 2, "65% C 2p, 21% H 1s"], [12.1, 33.9, 2, "66% C 2p, 30% H 1s"], [12.6, 32.4, 4, "56% C 2p, 35% H 1s"], [13.3, 31.3, 2, "51% C 2p, 37% H 1s"], [13.8, 28.0, 4, "59% C 2p, 36% H 1s"], [14.1, 29.1, 4, "62% C 2p, 31% H 1s"], [15.1, 28.9, 2, "61% C 2p, 25% H 1s"], [15.6, 27.2, 2, "63% C 2p, 26% H 1s"], [15.8, 31.3, 2, "57% C 2p, 21% H 1s"], [16.6, 28.3, 2, "57% C 2p, 20% H 1s"], [18.8, 35.4, 2, "31% H 1s, 27% C 2p"], [19.6, 37.2, 2, "32% C 2s, 29% H 1s"], [22.3, 35.6, 4, "48% C 2s, 32% H 1s"], [23.5, 40.5, 2, "40% C 2s, 26% H 1s"], [25.0, 37.0, 2, "61% C 2s, 20% H 1s"], [28.0, 44.9, 2, "38% N 2s, 31% C 2s"], [279.5, 435.5, 12, "99% C 1s", "DFT's"], [391.5, 601.4, 2, "100% N 1s", "DFT's"]], "BEB_cross_section_Å²": {"10 eV": 0.194, "12 eV": 0.527, "15 eV": 2.38, "20 eV": 6.95, "30 eV": 13.7, "50 eV": 19.3, "70 eV": 20.4, "100 eV": 19.8, "200 eV": 15.6, "500 eV": 9.11, "1000 eV": 5.5}, "its_peak": {"eV": 74, "Å²": 20.4}, "BEB_rate_coefficient_for_Maxwellian_electrons_m³_per_s": {"kT = 2 eV": 4.2e-16, "kT = 3 eV": 3.6e-15, "kT = 5 eV": 2.5e-14, "kT = 10 eV": 1.4e-13}, "agreement": "Its first level, at 8.69 eV, is 3% above ωB97M-V's vertical ionisation energy. Its peak is 11% above that on Hartree–Fock's levels, and its rate at kT = 3 eV is 17% above theirs."}, "in_ωB97M-V": {"dipole_moment_D": 0.89, "mean_polarisability_Å³": 13.0}, "atoms_in_ωB97X-D3(BJ)_Å": "C 0.000 0.000 0.000; C -0.934 1.124 -0.443; C -0.221 2.086 -1.391; N -2.096 0.519 -1.098; C -3.182 1.406 -1.524; C -4.274 0.546 -2.160; C -3.755 2.291 -0.410; H -0.514 -0.697 0.682; H 0.348 -0.574 -0.874; H 0.877 0.402 0.530; H -1.226 1.695 0.464; H 0.044 1.568 -2.327; H -0.847 2.956 -1.646; H 0.702 2.468 -0.927; H -2.480 -0.200 -0.493; H -2.773 2.062 -2.311; H -5.086 1.170 -2.564; H -3.858 -0.066 -2.974; H -4.716 -0.134 -1.412; H -2.995 2.966 0.012; H -4.152 1.671 0.411; H -4.579 2.917 -0.791", "run_times": ["ωB97X-D3(BJ) relaxations of a neutral species, with its vibrations, and its single points in four functionals and with spin–orbit coupling, and its ions at that structure, its Hartree–Fock orbitals and its dipole in small fields, in PySCF (22 atoms): 482 s on 8 vCPUs (AMD EPYC).", "ωB97X-D3(BJ) single points of a neutral and its cation, with the neutral's Hartree–Fock orbitals and G0W0 levels, in PySCF (22 atoms): 109 s on 8 vCPUs (AMD EPYC)."]}